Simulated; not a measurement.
{"formula": "Y2Cu3AgGa4", "space_group": "P-4m2", "property": "plasma frequency and Fermi velocity", "method": {"name": "r²SCAN", "program": "The DFT code and BoltzTraP2 26.3.1", "known_error": "In our tests on 28 metals, its plasma frequencies missed the measured ones by 13% in the median and were mostly too high, most of all in the magnets Fe and FeSn, at 1.7 and 2.6 times the measured."}, "notes": ["BoltzTraP2 interpolated the bands from 1887 irreducible k-points. The sums over the Fermi surface are at 300 K, without spin–orbit coupling. The plasma frequency is Drude's, unscreened. All electrons are taken to have one mean free path λ, which isn't calculated. Correlations that make electrons heavier are left out."], "values": {"plasma_frequency_eV": 5.94, "rms_fermi_velocity_1e5_m_per_s": 7.23, "resistivity_times_mean_free_path_1e-16_ohm_m2": 10.6, "lowest_plasma_frequency_eV": 5.62, "highest_plasma_frequency_eV": 6.09, "resistivity_times_mean_free_path_along_best_axis_1e-16_ohm_m2": 9.7, "resistivity_times_mean_free_path_along_worst_axis_1e-16_ohm_m2": 12.8}, "structure": {"cell": {"a": 4.12, "c": 10.271}, "sites": [["Y", "2g", 0, 0.5, 0.2569], ["Cu", "1a", 0, 0, 0], ["Cu", "2g", 0, 0.5, 0.6283], ["Ag", "1b", 0.5, 0.5, 0], ["Ga", "1c", 0.5, 0.5, 0.5], ["Ga", "1d", 0, 0, 0.5], ["Ga", "2g", 0, 0.5, 0.8571]], "relaxed_in": "r²SCAN", "starting_structure": "a calculated one from the Alexandria database"}, "ground_state": {"method": "r²SCAN", "program": "dft", "energy_above_hull_meV_per_atom": 27, "magnetic_order": "none"}, "notes_on_the_results": {"notes": ["The plasma frequency is 6.09 eV in the ab plane and 5.62 along c, with a root mean square of 5.94. On their own k-mesh, these sums have 0.45 states per eV and atom at the Fermi level.", "The resistivity times λ is 9.70 × 10⁻¹⁶ Ω m² in the ab plane and 12.8 along c, with a harmonic mean of 10.6."]}, "run_times": {"this_property": ["r²SCAN single point with band energies (10 atoms, 256 k-points, bands at 50 k-points): 24 s on 4 vCPUs (AMD EPYC).", "r²SCAN single point with band energies, 9 runs (10 atoms, 256 k-points): from 15 s (bands at 126 k-points) to 37 s (bands at 944 k-points) on 16 vCPUs (AMD EPYC), summing to 4.0 min.", "BoltzTraP2, band interpolation and Boltzmann transport, 5 runs (10 atoms, 7 bands): from 9 s (50 irreducible k-points) to 28 s (1,887 irreducible k-points) on 4 vCPUs (Intel Xeon), summing to 68 s.", "Together these used 71 vCPU-minutes."]}}